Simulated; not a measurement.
{"formula": "K3HoSi2O7", "space_group": "P6_3/mcm", "property": "lattice thermal conductivity", "of": {"temperature_K": 300}, "method": {"name": "the phonons' Boltzmann equation with three-phonon, four-phonon and isotope scattering, and wave-like tunnelling between branches, on forces from r²SCAN", "program": "Our DFT code, phono3py 4.13 and FourPhonon 1.3, with our own scripts for the force constants", "known_error": "In our test of r²SCAN near 300 K on 44 crystals that are bonded in three dimensions, it lay typically 13% above single crystals' measured values and 50% above polycrystals', and one in ten was off by a factor of 2."}, "notes": ["The conductivity is a mean over directions, for the perfect lattice as it is at 0 K, whether or not that survives to this temperature.", "The force constants were fitted to the forces in 20 randomly displaced supercells, with Born charges found by perturbation theory in our DFT code with r²SCAN.", "The strongest bonds set the cubic forces' share, which says little of a loosely held atom.", "The carriers' medians are weighted by the heat that each mode carries, and that of the free path needn't be the product of the other two. These medians follow whichever modes still carry the heat, so more scattering can raise them.", "Branches are counted from the lowest at each wavevector.", "The phonons' mesh has 75 wavevectors, and a listed mode's share of the heat is that of all its equivalent wavevectors together. The modes nearest Γ also stand for the longer waves that the mesh misses, so their shares, and those of the lowest frequencies, depend on the mesh. The four-phonon rates are sampled at random, so the lifetime and share of a mode that is scattered mostly that way can be far off.", "Tunnelling between branches is in the conductivity, and is left out of the shares of the heat and of the medians.", "The 4f levels of Ho, which scatter phonons and hold heat in a real crystal, are left out.", "An element's sites are numbered in the order in which the structure lists them.", "Wavevectors q are in the reciprocal axes of the conventional cell.", "Our tests of these vibrations against measurement had no crystal with a partly filled 4f shell in the core.", "The remaining notes are on the crystal's structure and ground state.", "Ho is calculated as trivalent, with its 4f electrons held in the core, so their moment and levels are left out. Its PAW file is pslibrary's, regenerated with an added f projector that was set by agreement with VASP.", "The gap in r²SCAN is usually too narrow, but the 4f levels that are left out, above all Pr's and Tb's, can really lie inside a wide gap, and make the real one narrower still."], "values": {"conductivity_W_per_m_K": 1.5, "conductivity_by_axis_W_per_m_K": {"a": 1.4, "b": 1.4, "c": 1.6}, "isotopically_pure_conductivity_W_per_m_K": 1.5, "conductivity_in_100_nm_grains_W_per_m_K": 1.3, "conductivity_by_axis_within_one_100_nm_grain_W_per_m_K": {"a": 1.2, "b": 1.2, "c": 1.4}, "frequency_below_which_heat_is_carried_in_100_nm_grains_cm-1": {"50%": 52, "90%": 291}, "percent_of_heat_by_the_lowest_three_branches_in_100_nm_grains": 53, "lattice_thermal_diffusivity_mm2_per_s": 0.72, "isochoric_heat_capacity_MJ_per_m3_K": 2.02, "heat_carriers": {"median_free_path_nm": 19, "median_speed_km_per_s": 3.3, "median_lifetime_ps": 4.5, "percent_of_heat_capacity_that_carries_half_the_heat": 0.36}, "frequency_below_which_heat_is_carried_cm-1": {"50%": 51, "90%": 232}, "percent_of_heat_by_frequency_cm-1": {"0 to 50": 39, "50 to 100": 40, "100 to 150": 6, "150 to 200": 4, "200 to 250": 1, "250 to 300": 2, "300 to 350": 2, "350 to 400": 0, "400 to 450": 1, "over 450": 4}, "percent_of_heat_by_branch": {"1": 21, "2": 25, "3": 11, "4": 2, "5": 10, "6": 1, "7 to 234": 31}, "modes_that_carry_the_most_heat": [{"branch": 3, "at": "q = (1/5, 0, 0)", "equivalent_wavevectors": 6, "frequency_cm-1": 51, "speed_km_per_s": 6.1, "lifetime_ps": 4.8, "percent_of_heat": 10.1}, {"branch": 5, "at": "q = (0, 0, 1/3)", "equivalent_wavevectors": 2, "frequency_cm-1": 52, "speed_km_per_s": 6.3, "lifetime_ps": 10, "percent_of_heat": 9.2}, {"branch": 2, "at": "q = (1/5, 0, 0)", "equivalent_wavevectors": 6, "frequency_cm-1": 29, "speed_km_per_s": 3.7, "lifetime_ps": 12, "percent_of_heat": 9.0}, {"branch": 1, "at": "q = (1/5, 0, 1/3)", "equivalent_wavevectors": 12, "frequency_cm-1": 40, "speed_km_per_s": 3.4, "lifetime_ps": 6.7, "percent_of_heat": 7.8}, {"branch": 1, "at": "q = (1/5, 0, 0)", "equivalent_wavevectors": 6, "frequency_cm-1": 28, "speed_km_per_s": 3.5, "lifetime_ps": 10, "percent_of_heat": 7.0}, {"branch": 2, "at": "q = (1/5, 0, 1/3)", "equivalent_wavevectors": 12, "frequency_cm-1": 41, "speed_km_per_s": 3.2, "lifetime_ps": 5.9, "percent_of_heat": 6.4}, {"branch": 7, "at": "q = (1/5, 0, 1/3)", "equivalent_wavevectors": 12, "frequency_cm-1": 68, "speed_km_per_s": 4.2, "lifetime_ps": 1.9, "percent_of_heat": 3.4}, {"branch": 2, "at": "q = (0, 0, 1/3)", "equivalent_wavevectors": 2, "frequency_cm-1": 28, "speed_km_per_s": 3.3, "lifetime_ps": 12, "percent_of_heat": 2.9}], "heat_capacity_weighted_anharmonic_linewidth_percent_of_frequency": 3.7, "cubic_forces_at_classical_thermal_displacements_percent_of_harmonic": 15, "four_phonon_percent_of_heat_carrying_phonons_scattering": 16, "tunnelling_percent_of_conductivity": 41}, "structure": {"cell": {"a": 9.828, "c": 14.315}, "sites": [["K", "2b", 0, 0, 0], ["K", "4c", "1/3", "2/3", 0.25], ["K", "12k", 0.3319, 0, 0.0905], ["Ho", "2a", 0, 0, 0.25], ["Ho", "4d", "1/3", "2/3", 0], ["Si", "12k", 0.3419, 0, 0.6428], ["O", "6g", 0.5914, 0, 0.25], ["O", "12k", 0.1771, 0, 0.648], ["O", "24l", 0.1558, 0.4777, 0.5914]], "relaxed_in": "r²SCAN", "starting_structure": "a measured one from the Crystallography Open Database"}, "ground_state": {"method": "r²SCAN", "program": "our DFT code", "energy_above_hull_meV_per_atom": 0, "magnetic_order_without_4f_moments": "none"}, "notes_on_the_results": {"notes": ["The conductivity would be 14% higher without four-phonon scattering, and unchanged in the relaxation-time approximation.", "Our own correction for the longest sound waves, which phono3py's mesh samples poorly, gives 14% of the conductivity.", "The grains' walls are taken to scatter every phonon. The conductivity in grains includes 0.60 W/(m K) of tunnelling, which was calculated again with the walls' scattering added to the modes' widths. The values by axis within one grain include tunnelling.", "Tunnelling isn't calculated again for the mean values without four-phonon scattering and with one isotope of each element, but is held at 0.60 W/(m K).", "By the fitted force constants, the lowest optical mode at Γ is 57 cm⁻¹, with 58% of its kinetic energy on O (29% on O3 and 26% on O1) and 37% on Ho (37% on Ho2); and the lowest mode of the waves that double the cell, at A, is 39 cm⁻¹, moving the atoms mostly perpendicular to c, with 36% of its kinetic energy on Ho (24% on Ho2 and 11% on Ho1), 28% on K (19% on K3), 25% on O (16% on O3) and 11% on Si. Under 40 cm⁻¹ the fit can be off by tens of cm⁻¹, and can hide a weak instability. A mode can be low because its atoms are heavy, so these shares needn't show which atom is held most loosely.", "A separate calculation of its harmonic spectrum, by frozen waves, found no imaginary mode at its own wavevectors."]}, "run_times": {"this_property": ["Drawing of randomly displaced supercells: 6 s on 4 vCPUs (AMD EPYC).", "Our DFT code, r²SCAN single point, 22 runs: from 23 s (234 atoms, 1 k-point) to 2.1 min (390 atoms, 2 k-points) on 16 vCPUs (AMD EPYC), summing to 23 min.", "Our DFT code, r²SCAN DFPT permittivity and Born charges with their ground state (78 atoms, 18 k-points): 13 min on 16 vCPUs (AMD EPYC).", "phono3py and FourPhonon, phonon Boltzmann transport with three-phonon scattering and randomly sampled four-phonon processes, after a fit of force constants to given forces (78 atoms, 75 three-phonon q-points): 10 min on 16 vCPUs (AMD EPYC).", "Together these used 12 vCPU-hours."]}}